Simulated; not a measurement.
{"formula": "Ba2Pb(OH)6", "space_group": "R-3", "property": "effective masses", "method": {"name": "r²SCAN+rVV10 without spin–orbit coupling or phonons, as the bare bands' conductivity masses, averaged over each edge's carriers at 300 K", "program": "The DFT code and BoltzTraP2 26.3.1"}, "notes": ["A carrier's mass is the harmonic mean over directions.", "The distance to the next band is the least at one k-point, among the states within 0.1 eV of the edge.", "Spin–orbit coupling on its heavy atoms can change the masses markedly.", "Coordinates of k are in the reciprocal axes of the conventional cell.", "The remaining notes are on the crystal's structure and ground state.", "The gap in r²SCAN+rVV10 is typically 20 to 30% too narrow, by our tests.", "With spin–orbit coupling a gap in r²SCAN+rVV10 is usually too narrow, so it needn't be nearer the real one than the gap without."], "caution": "Some of these results are doubtful; see the notes after them.", "structure": {"cell": {"a": 6.809, "c": 13.508}, "sites": [["Ba", "6c", 0, 0, 0.2797], ["Pb", "3a", 0, 0, 0], ["O", "18f", 0.0211, 0.3963, 0.2424], ["H", "18f", 0.0432, 0.5166, 0.1965]], "relaxed_in": "r²SCAN+rVV10", "starting_structure": "a calculated one, made by putting other elements into a structure from the Materials Project or the Crystallography Open Database and relaxing it with the learned potential PET-OMat"}, "values": {"electron_mass_mₑ": 2.0, "electron_masses_by_direction_mₑ": {"in the ab plane": 1.7, "along c": 3.1}, "electron_density_of_states_mass_mₑ": 2.3, "effective_density_of_conduction_states_at_300_K_per_cm3": 8.6e+19, "conduction_bottom_at": "Γ", "distance_to_the_next_conduction_band_eV": 1.12, "hole_mass_mₑ": 3.4, "hole_masses_by_direction_mₑ": {"in the ab plane": 7.8, "along c": 1.6}, "hole_density_of_states_mass_mₑ": 5.0, "effective_density_of_valence_states_at_300_K_per_cm3": 2.8e+20, "valence_top_at": "zone-boundary point k = (0, 0, 1.5)", "distance_to_the_next_valence_band_eV": 1.5}, "ground_state": {"method": "r²SCAN+rVV10", "program": "dft", "energy_above_hull_meV_per_atom": 30, "magnetic_order": "none"}, "notes_on_the_results": {"on_the_method": {"known_error": "We have no test on bands as narrow as its holes', whose masses depend strongly on the functional, and whose real carriers often hop as small polarons."}}, "run_times": {"this_property": ["r²SCAN+rVV10 single point with band energies, 5 runs (15 atoms, 4×4×4 k-mesh): from 5 s (bands at 79 k-points) to 14 s (bands at 320 k-points) on 16 vCPUs (Intel Xeon), summing to 44 s.", "BoltzTraP2, band interpolation and Boltzmann transport (15 atoms, 2 bands, 401 irreducible k-points): 5 s on 4 vCPUs (AMD EPYC).", "Together these used 12 vCPU-minutes."]}}